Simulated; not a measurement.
{"formula": "Ba2TiSi2O8", "space_group": "P4bm", "property": "Bader charges", "method": {"name": "r²SCAN, with Bader's analysis of the density", "program": "our DFT code", "known_error": "In our tests on over 100 crystals, our DFT code's and VASP's mean charges of an element differed by 0.01 e in the median, and by about 0.3 e at most, in perchlorates, where our DFT code's match a calculation with all the electrons."}, "notes": ["Sites are numbered by element in the order of the structure's list, and are given only where an element's atoms differ by 0.05 e or more.", "A Bader charge is not an oxidation state: in a salt it's usually smaller, and in an alloy it also counts how the atoms share the space.", "Our own script averages the atoms' charges, and gives any maximum of the density on a bond between two like atoms of a non-metal or metalloid to those atoms.", "The remaining notes are on the crystal's structure and ground state.", "In a wide-gap oxide of Ti, V, Nb, Ta, Mo or W, the gap in r²SCAN is typically 0 to 15% below the measured edge of absorption, by our tests."], "structure": {"cell": {"a": 8.552, "c": 5.214}, "sites": [["Ba", "4c", 0.1731, 0.6731, 0], ["Ti", "2a", 0, 0, 0.4595], ["Si", "4c", 0.3719, 0.8719, 0.483], ["O", "2a", 0, 0, 0.7832], ["O", "2b", 0.5, 0, 0.3673], ["O", "4c", 0.3736, 0.8736, 0.7883], ["O", "8d", 0.0772, 0.2073, 0.3516]], "relaxed_in": "r²SCAN", "starting_structure": "a measured one from the Crystallography Open Database"}, "values": {"mean_charges_e": {"Ba": 1.67, "Ti": 2.29, "Si": 3.31, "O": -1.53}, "charges_of_unlike_sites_e": {"O1": -1.1, "O2": -1.7, "O3": -1.62, "O4": -1.55}, "mean_basin_volumes_Å3": {"Ba": 24.5, "Ti": 7.8, "Si": 2.8, "O": 16.0}}, "ground_state": {"method": "r²SCAN", "program": "our DFT code", "energy_above_hull_meV_per_atom": 0, "magnetic_order": "none"}, "run_times": {"this_property": ["Our DFT code, r²SCAN single point with Bader charges (26 atoms, 90 k-points): 28 s on 4 vCPUs (AMD EPYC)."]}}